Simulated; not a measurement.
{"formula": "SrPt2As2", "space_group": "P2_1/c", "property": "relaxed structure and formation energy", "method": {"name": "r²SCAN", "program": "our DFT code", "known_error": "On compounds other than oxides and halides in our tests, it missed measured formation enthalpies by 0.06 eV per atom and volumes by 1.6% on average. Its competing phases and elements may have used any of our builds. Put on one zero, their energies agreed within 0.13 meV per atom in nine of ten, but about one magnetic run in fifty ended in another state."}, "notes": ["A learned potential took the relaxation's first steps, and DFT finished it. No distortion of lower symmetry was looked for, except any that an order of spins or orbitals brings, so the crystal may be unstable against one.", "The values with spin–orbit coupling rest on a further run, with no atom moved. All the others leave it out. In our tests on six compounds, our DFT code and VASP differed by 0.01 eV per atom on average in the coupling's effect on the formation energy.", "The hull is built from a list of measured and predicted phases of these elements, in the same method. Most of those were relaxed by a learned potential and then loosely by DFT, which in a few left the potential's cell as it was.", "In our tests the cohesive energies of 22 transition metals missed by 0.4 eV per atom on average, and a compound carries its elements' errors in proportion.", "The states at the Fermi level are averaged over about 0.1 eV.", "A label such as Pt1 counts that element's sites, in the structure's order.", "The formation energy is relative to fcc Sr (ferromagnetic in r²SCAN, unlike the real metal; the moments lower that metal by about 8 meV per Sr atom), fcc Pt and black As (not its usual form)."], "values": {"formation_energy_eV_per_atom": -0.854, "energy_above_hull_meV_per_atom": 65, "cohesive_energy_eV_per_atom": 4.63, "band_gap_eV": 0.0, "states_at_fermi_level_per_eV_per_atom": 0.56, "unenhanced_sommerfeld_coefficient_mJ_per_K2_per_mol_of_atoms": 1.31, "density_g_per_cm3": 10.41, "volume_Å3_per_atom": 20.02, "magnetic_order": "none", "formation_energy_with_spin_orbit_eV_per_atom": -0.833, "band_gap_with_spin_orbit_eV": 0.0, "states_at_fermi_level_with_spin_orbit_per_eV_per_atom": 0.54, "dimensions_of_bonding": 3, "is_polar": false, "nearest_neighbours_Å": {"Pt–As": 2.49, "Sr–Pt": 3.17}, "neighbours": {"Sr": "9 Pt at 3.17 to 3.63 Å and 8 As at 3.18 to 3.57 Å [1 more As at 3.80 Å]", "Pt1": "5 As at 2.52 to 2.56 Å and 4 Sr at 3.38 to 3.47 Å [distorted PtAs₅ square pyramid]", "Pt2": "4 As at 2.49 to 2.75 Å, 3 Pt (1 at 2.95 and 2 at 2.97 Å) and 4 Sr at 3.17 to 3.59 Å", "As1": "4 Pt at 2.52 to 2.56 Å and 4 Sr at 3.28 to 3.37 Å", "As2": "5 Pt at 2.49 to 2.75 Å and 4 Sr at 3.18 to 3.57 Å"}, "lowest_mixture_of_other_formulas": [{"formula": "SrPt4As6", "space_group": "C2/c", "share_of_atoms": 0.467, "formation_energy_eV_per_atom": -0.769, "structure_is_from": "the Materials Project"}, {"formula": "SrPtAs", "space_group": "I4_1md", "share_of_atoms": 0.4, "formation_energy_eV_per_atom": -1.164, "structure_is_from": "Alexandria"}, {"formula": "Sr2Pt8As", "space_group": "Amm2", "share_of_atoms": 0.133, "formation_energy_eV_per_atom": -0.712, "structure_is_by_analogy": true}], "energy_above_that_mixture_meV_per_atom": 65}, "measured": ["Measured on SrPt2As2 (CaBe2Ge2 type, P4/nmm): band gap 0 eV (a metal, no gap)."], "structure": {"cell": {"a": 9.931, "b": 4.529, "c": 8.904, "beta": 90.67}, "sites": [["Sr", "4e", 0.2468, 0.2378, 0.1269], ["Pt", "4e", 0.1186, 0.7469, 0.374], ["Pt", "4e", 0.4982, 0.6673, 0.1423], ["As", "4e", -0.0013, 0.7446, 0.1232], ["As", "4e", 0.3718, 0.7009, 0.3868]], "relaxed_in": "r²SCAN", "before_relaxation": {"source": "a calculated one from the Materials Project", "space_group": "P2_1/c", "cell": {"a": 10.094, "b": 4.526, "c": 8.998, "beta": 90.79}, "sites": [["Sr", "4e", 0.2485, 0.2396, 0.1263], ["Pt", "4e", 0.1204, 0.7466, 0.3743], ["Pt", "4e", 0.4978, 0.6773, 0.1413], ["As", "4e", 0.0006, 0.7456, 0.1236], ["As", "4e", 0.3714, 0.7054, 0.3863]]}}, "notes_on_the_results": {"notes": ["Through its 8 As, Sr shares faces with 4 Sr and 5 Pt, edges with 4 Sr and 4 Pt, and corners with 4 Sr and 12 Pt. Through its 5 As, Pt1 shares faces with 5 Sr, edges with 4 Pt, and corners with 4 Sr and 8 Pt (Pt–As–Pt 116 to 126°). Through its 4 As, Pt2 shares edges with 4 Sr and 4 Pt, and corners with 8 Sr and 8 Pt (Pt–As–Pt 116 to 122°).", "Another structure of this formula, one from the Materials Project in space group P4/nmm, lies 15 meV per atom above the crystal.", "The relaxed crystal is itself among the listed phases, one from the Materials Project, and the Materials Project or the COD lists a sample in its space group.", "No lower state came from starting with parallel or opposed spins."]}, "run_times": {"relaxation_and_ground_state": ["Our DFT code, r²SCAN single point, 7 runs (20 atoms): from 12 s (24 k-points, spin-polarised) to 47 s (84 k-points, spin-polarised, light settings) on 16 vCPUs, summing to 3.0 min.", "Our DFT code, r²SCAN single point, 4 runs (20 atoms, 84 k-points, spin-polarised, light settings): 43 s to 1.7 min each on 4 vCPUs (Intel Xeon 6975P-C), summing to 4.7 min.", "Our DFT code, r²SCAN relaxation (20 atoms, 96 k-points, 6 steps): 17 s on 16 vCPUs (AMD EPYC).", "Our DFT code, r²SCAN single point with band energies (20 atoms, 108 k-points, bands at 154 k-points): 4 s on one H100 GPU.", "Our DFT code, r²SCAN single point with density of states (20 atoms, 72 k-points, 576-point k-mesh for the density of states): 77 s on 16 vCPUs (Intel Xeon).", "Our DFT code, r²SCAN+SOC single point with density of states (20 atoms, 72 k-points, 576-point k-mesh for the density of states): 5.0 min on 16 vCPUs (Intel Xeon).", "Together these used 2.9 vCPU-hours and 4 s of an H100."]}}